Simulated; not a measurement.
{"formula": "Co2Ni2Rh", "space_group": "C2/m", "property": "optical response and colour of a metal", "method": {"name": "r²SCAN", "program": "dft", "known_error": "In our tests on 21 metals, its reflectance near 633 nm missed the measured one by 4 percentage points in the median, but by 19 to 28 in copper, TiN and AuAl₂, and in an earlier test by 38 in VN."}, "notes": ["The spectrum is that of independent particles, without local fields or spin–orbit coupling. The free electrons' damping isn't calculated, but taken as 0.1 eV. The transitions between bands are smeared by 0.1 eV, and their lifetimes, which would smooth peaks and dips, are left out.", "A reflectance is a flat surface's at normal incidence, and the colour is that of its mirror reflection in daylight. They and ε are means over polarisations. The film is free-standing and has that mean ε, and the sunlight is AM1.5G. The sphere is far smaller than the wavelength, and a value for a range is a mean over photon energy.", "These are the figures of the magnetic order that is given, and can change much with that order. The plasma energy and colour can be far off if the moments are false.", "The lowest plasmon is taken as the first energy at which ε₁ rises through zero with an ε₂ under 2, or under 5 if that zero is sharp.", "The remaining notes are on the crystal's structure and ground state.", "r²SCAN puts the magnetic metals Cr, Fe and Co too low in energy beside many of their compounds, so one that has been made can seem unstable, most of all where that element is among its competing phases.", "r²SCAN can give a metal moments that are too large, or that the real one lacks, and can choose the wrong order."], "caution": "The crystal's structure or ground state is in some doubt; see the notes after the results.", "structure": {"cell": {"a": 7.959, "b": 3.607, "c": 5.615, "beta": 134.92}, "sites": [["Co", "4i", 0.4021, 0, 0.2077], ["Ni", "4i", 0.197, 0, 0.6005], ["Rh", "2a", 0, 0, 0]], "relaxed_in": "r²SCAN", "starting_structure": "a calculated one from the Alexandria database"}, "values": {"unscreened_plasma_energy_of_free_electrons_eV": 5.69, "least_unscreened_plasma_energy_over_polarisations_eV": 5.54, "polarisation_of_plasmon_and_onset": "none, as they are those of the mean ε", "lowest_plasmon_eV": null, "interband_onset_eV": null, "reflectance_percent": {"450 nm": 66, "550 nm": 66, "633 nm": 67, "650 nm": 67}, "permittivity_at_633_nm": {"ε1": -12, "ε2": 26}, "interband_ε2": {"0.5 eV": 115, "0.75 eV": 68, "1 eV": 52, "1.25 eV": 40, "1.5 eV": 33, "2 eV": 26, "3 eV": 15, "5 eV": 4.9}, "plasmonic_quality_−ε1/ε2_at_633_nm": 0.44, "colour_CIELAB": {"L*": 85, "a*": 1, "b*": 0, "C*": 1}, "sunlight_absorbed_by_an_opaque_piece_percent": 28, "daylight_through_a_10_nm_film_percent": 16, "width_of_hyperbolic_range_eV": 0.0, "absorption_of_a_small_sphere_in_water_um2_per_um3": {"400 to 700 nm": 11, "700 to 1350 nm": 3.2}, "mean_interband_ε2_from_800_to_2500_nm": 57}, "ground_state": {"method": "r²SCAN", "program": "dft", "energy_above_hull_meV_per_atom": 28, "magnetic_order": "ferromagnetic"}, "notes_on_the_results": {"notes": ["The free electrons' plasma energy is 5.69 eV (5.8 along b, 5.8 at 35° from a and 5.5 at 10° from c). The mean ε₁ first rises through zero at 9.44 eV, but with an ε₂ of 2.6 that is too damped to count as a plasmon. With such a loss a zero counts only if its width is under a fifth of its energy, and this one's width is more than that energy. The mean ε has no plasmon up to 24 eV.", "The mean ε₂ of the transitions between bands is already over 1 at 0.3 eV, the lowest energy that is looked at, so no onset is given.", "The absorption of a small sphere of it in water has no strong, clear peak between 0.5 and 5 eV, but rises to 107 μm² per μm³ by 5 eV. The sphere's plasmon needs ε₁ near −3.5 and a small ε₂.", "The remaining notes are on the crystal's structure and ground state.", "The ground state leaves out spin–orbit coupling, which is strong on Rh, and can change or remove the moments, and with them the order and any gap."]}, "run_times": {"this_property": ["r²SCAN single point with independent-particle optics (5 atoms, 1,792 k-points, 896-point k-mesh for the optics, 93 bands, k·p interpolation between the k-points, spin-polarised): 1.7 min on 16 vCPUs (AMD EPYC)."]}}